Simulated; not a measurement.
{"formula": "Ca2Sc2Si2O", "space_group": "I4/mmm", "property": "lattice thermal conductivity", "of": {"temperature_K": 600}, "method": {"name": "the phonons' Boltzmann equation with three-phonon, four-phonon and isotope scattering but none by electrons, and wave-like tunnelling between branches, on forces from r²SCAN", "program": "The DFT code, phono3py 4.13 and FourPhonon 1.3, with our own scripts for the force constants", "known_error": "In our test of r²SCAN near 300 K on 44 crystals that are bonded in three dimensions, it lay typically 13% above single crystals' measured values and 50% above polycrystals', and one in ten was off by a factor of 2. None of those was a metal or a magnet, or held hydrogen."}, "notes": ["The crystal is taken as perfectly ordered, and any mixing of its elements on one kind of site, as in a solid solution, would usually lower the conductivity, and greatly if their masses differ widely.", "The conductivity is a mean over directions, for the perfect lattice as it is at 0 K, whether or not that survives to this temperature.", "The force constants were fitted to the forces in 98 randomly displaced supercells, without the long-range forces of Born charges, which need a gap.", "In r²SCAN the crystal has no gap, or one of under 0.1 eV. Heat that electrons carry, which is most of a good metal's, is left out, and so is their scattering of phonons. In our test, InAs, InSb and black phosphorus, whose calculated gaps are under 0.1 eV, came within 13% of their measured conductivities. Cu, TiC and θ-TaN came within 15% of the lattice's part in published calculations that have that scattering, but W was 4 times as high. Al was about 2 to 3.5 times as high as published even without it. TiN, HfN, TaC and NbC, which were checked for their high values, were 4 to 9 times as high as published lattice parts.", "The strongest bonds set the cubic forces' share, which says little of a loosely held atom.", "The carriers' medians are weighted by the heat that each mode carries, and that of the free path needn't be the product of the other two. These medians follow whichever modes still carry the heat, so more scattering can raise them.", "The carriers' speed along a direction is only its part that way, and the figures that name no direction are of the mean.", "Branches are counted from the lowest at each wavevector.", "The phonons' mesh has 1,350 wavevectors, and a listed mode's share of the heat is that of all its equivalent wavevectors together. The modes nearest Γ also stand for the longer waves that the mesh misses, so their shares, and those of the lowest frequencies, depend on the mesh.", "Tunnelling between branches is in the conductivity, and is left out of the shares of the heat and of the medians.", "The heat capacity and the diffusivity too are the vibrations' alone.", "The supercells' electrons are smeared by 0.2 eV, which weakens any anomaly that comes from the Fermi surface.", "Wavevectors q are in the reciprocal axes of the conventional cell."], "caution": "The crystal's structure or ground state is in some doubt; see the notes after the results.", "structure": {"cell": {"a": 4.308, "c": 15.423}, "sites": [["Ca", "4e", 0, 0, 0.1716], ["Sc", "4c", 0, 0.5, 0], ["Si", "4e", 0, 0, 0.3762], ["O", "2a", 0, 0, 0]], "relaxed_in": "r²SCAN", "starting_structure": "a guess, made by putting other elements into a known structure and scaling its cell"}, "values": {"conductivity_W_per_m_K": 3.9, "conductivity_by_axis_W_per_m_K": {"a": 4.9, "b": 4.9, "c": 2.0}, "isotopically_pure_conductivity_W_per_m_K": 4.0, "conductivity_in_100_nm_grains_W_per_m_K": 2.9, "conductivity_by_axis_within_one_100_nm_grain_W_per_m_K": {"a": 3.7, "b": 3.7, "c": 1.4}, "frequency_below_which_heat_is_carried_in_100_nm_grains_cm-1": {"50%": 96, "90%": 249}, "percent_of_heat_by_the_lowest_three_branches_in_100_nm_grains": 70, "lattice_thermal_diffusivity_mm2_per_s": 2.0, "isochoric_heat_capacity_MJ_per_m3_K": 1.97, "heat_carriers": {"median_free_path_nm": 23, "median_speed_km_per_s": 4.0, "median_lifetime_ps": 4.4, "percent_of_heat_capacity_that_carries_half_the_heat": 0.82}, "heat_carriers_along_the_best_direction": {"median_speed_km_per_s": 3.3, "median_lifetime_ps": 4.2, "percent_of_heat_capacity_that_carries_half_the_heat": 0.61}, "heat_carriers_along_the_worst_direction": {"median_speed_km_per_s": 2.7, "median_lifetime_ps": 8.5, "percent_of_heat_capacity_that_carries_half_the_heat": 0.17}, "frequency_below_which_heat_is_carried_cm-1": {"50%": 77, "90%": 219}, "percent_of_heat_by_frequency_cm-1": {"0 to 50": 28, "50 to 100": 37, "100 to 150": 15, "150 to 200": 7, "200 to 250": 6, "250 to 300": 3, "over 300": 4}, "percent_of_heat_by_branch": {"1": 24, "2": 28, "3": 26, "4": 2, "5": 1, "6": 0, "7 to 21": 19}, "modes_that_carry_the_most_heat": [{"branch": 3, "at": "q = (1/15, 0, 0)", "equivalent_wavevectors": 4, "frequency_cm-1": 39, "speed_km_per_s": 7.5, "lifetime_ps": 33, "percent_of_heat": 6.6}, {"branch": 3, "at": "q = (1/15, 0, 1/3)", "equivalent_wavevectors": 8, "frequency_cm-1": 58, "speed_km_per_s": 6.2, "lifetime_ps": 11, "percent_of_heat": 3.3}, {"branch": 1, "at": "q = (1/15, 0, 0)", "equivalent_wavevectors": 4, "frequency_cm-1": 21, "speed_km_per_s": 4.0, "lifetime_ps": 50, "percent_of_heat": 2.9}, {"branch": 2, "at": "q = (1/15, 1/15, 0)", "equivalent_wavevectors": 4, "frequency_cm-1": 32, "speed_km_per_s": 4.2, "lifetime_ps": 43, "percent_of_heat": 2.5}, {"branch": 2, "at": "q = (1/15, 0, 1/3)", "equivalent_wavevectors": 8, "frequency_cm-1": 39, "speed_km_per_s": 4.5, "lifetime_ps": 15, "percent_of_heat": 2.5}, {"branch": 2, "at": "q = (1/15, 0, 0)", "equivalent_wavevectors": 4, "frequency_cm-1": 27, "speed_km_per_s": 5.2, "lifetime_ps": 24, "percent_of_heat": 2.3}, {"branch": 1, "at": "q = (1/15, 1/15, 1/3)", "equivalent_wavevectors": 8, "frequency_cm-1": 43, "speed_km_per_s": 4.0, "lifetime_ps": 19, "percent_of_heat": 2.1}, {"branch": 3, "at": "q = (2/15, 1/15, 1/3)", "equivalent_wavevectors": 16, "frequency_cm-1": 97, "speed_km_per_s": 6.6, "lifetime_ps": 4.2, "percent_of_heat": 2.1}], "heat_capacity_weighted_anharmonic_linewidth_percent_of_frequency": 3.4, "that_linewidth_without_four_phonon_scattering_percent": 2.2, "cubic_forces_at_classical_thermal_displacements_percent_of_harmonic": 20, "four_phonon_percent_of_heat_carrying_phonons_scattering": 12, "tunnelling_percent_of_conductivity": 6}, "ground_state": {"method": "r²SCAN", "program": "dft", "energy_above_hull_meV_per_atom": 0, "magnetic_order": "none"}, "notes_on_the_results": {"notes": ["The conductivity would be 18% higher without four-phonon scattering, and unchanged in the relaxation-time approximation.", "Our own correction for the longest sound waves, which phono3py's mesh samples poorly, gives 11% of the conductivity.", "The grains' walls are taken to scatter every phonon. The conductivity in grains includes 0.24 W/(m K) of tunnelling, which was calculated again with the walls' scattering added to the modes' widths. The values by axis within one grain include tunnelling.", "Tunnelling isn't calculated again for the mean values without four-phonon scattering and with one isotope of each element, but is held at 0.24 W/(m K).", "By the fitted force constants, the lowest optical mode at Γ is 150 cm⁻¹, moving the atoms mostly perpendicular to c, with 85% of its kinetic energy on Ca and 15% on Si; and the lowest mode of the waves that double the cell, at q = (1/2, 1/2, 0), is 60 cm⁻¹, moving the atoms mostly perpendicular to c, with 100% of its kinetic energy on Sc. A mode can be low because its atoms are heavy, so these shares needn't show which atom is held most loosely.", "A separate calculation of its harmonic spectrum, by frozen waves, found no imaginary mode at its own wavevectors.", "The remaining notes are on the crystal's structure and ground state.", "The ground state's bands, in r²SCAN, touch or overlap only slightly, and that functional can close a real gap."]}, "run_times": {"this_property": ["Drawing of randomly displaced supercells: 1 s on 4 vCPUs (Intel Xeon).", "r²SCAN single point, 102 runs: from 6 s (21 atoms, 36 k-points) to 50 s (35 atoms, 80 k-points) on 16 vCPUs (AMD EPYC), summing to 29 min.", "phono3py and FourPhonon, phonon Boltzmann transport with three-phonon scattering and randomly sampled four-phonon processes, after a fit of force constants to given forces (7 atoms, 1,350 three-phonon q-points): 2.4 min on 16 vCPUs (AMD EPYC).", "Together these used 8.4 vCPU-hours."]}}